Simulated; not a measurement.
{"material": "amorphous In₇₀Zn₂₀Sn₁₀ oxide", "nominal_atomic_percent": {"In": 28.57, "O": 59.18, "Sn": 4.08, "Zn": 8.16}, "how_its_cells_were_made": "The learned potential PET-MAD-S 1.6 cooled 6 melts of about 98 atoms (starting temperature 3100 to 3800 K) at 74 to 250 K/ps, with its pressure corrected to DFT's, to 45% of their starting temperature, and then to 300 K in a few ps. VASP, in r²SCAN+rVV10 without spin, then relaxed each glass's atoms and volume at 0 K. Springs kept the hot anions from pairing. So fast a quench leaves more disorder than a real glass has, and the composition may really crystallise or unmix.", "cell": "Number 6 of 6. One cell's values scatter about the glass's.", "atoms_in_the_cell": {"In": 28, "O": 58, "Sn": 4, "Zn": 8}, "structure": {"method": "A learned potential's quench, last relaxed in r²SCAN+rVV10 by our DFT code.", "cubic_cell_side_angstrom": 10.915, "positions_angstrom": {"In": [[10.49, 2.94, 9.01], [10.26, 7.53, 9.01], [5.29, 7.06, 5.36], [10.77, 1.03, 1.37], [5.21, 6.59, 8.49], [4.6, 1.57, 6.91], [5.27, 2.32, 3.83], [10.02, 8.76, 0.94], [8.41, 3.44, 2.71], [6.92, 9.72, 7.48], [9.62, 10.81, 9.44], [2.84, 4.22, 5.8], [5.88, 7.41, 2.1], [1.91, 1.27, 4.34], [2.31, 6.05, 0.18], [0.73, 9.19, 3.65], [0.3, 7.0, 6.02], [7.16, 10.77, 1.58], [2.95, 6.67, 3.14], [3.0, 9.21, 6.02], [8.6, 7.86, 4.17], [3.8, 1.53, 0.79], [6.68, 2.31, 9.73], [4.77, 10.27, 9.89], [9.07, 0.62, 4.32], [7.96, 2.03, 6.88], [1.81, 0.58, 8.61], [8.06, 5.21, 7.81]], "O": [[2.82, 9.62, 9.34], [5.86, 0.52, 8.28], [4.11, 3.05, 2.14], [1.71, 1.69, 2.19], [6.44, 3.79, 3.09], [4.92, 3.42, 10.46], [8.43, 0.04, 6.3], [4.32, 5.94, 1.5], [1.19, 6.72, 9.46], [8.94, 10.49, 0.53], [3.62, 2.32, 5.04], [9.93, 5.69, 4.57], [6.98, 5.82, 1.4], [4.01, 3.53, 7.43], [5.9, 0.82, 0.15], [6.46, 6.29, 6.88], [10.08, 8.68, 5.25], [3.43, 1.48, 9.64], [5.65, 9.23, 5.89], [7.07, 6.08, 9.57], [3.96, 5.54, 4.66], [9.12, 7.2, 10.82], [0.14, 0.16, 4.62], [6.86, 6.99, 3.94], [1.55, 5.32, 2.38], [2.15, 7.77, 1.36], [1.15, 3.18, 4.63], [9.49, 4.68, 9.5], [9.52, 3.53, 7.13], [9.0, 2.77, 4.69], [6.25, 1.46, 5.51], [10.12, 7.75, 2.72], [3.75, 7.51, 7.02], [2.97, 0.25, 6.82], [3.58, 10.38, 0.9], [6.83, 3.43, 7.91], [0.1, 9.24, 10.06], [1.78, 7.68, 4.59], [1.07, 5.12, 6.43], [10.85, 0.47, 7.8], [5.74, 8.62, 9.0], [9.54, 6.66, 7.31], [1.11, 8.69, 7.09], [2.1, 3.96, 0.04], [4.46, 8.17, 3.45], [0.19, 1.35, 10.32], [2.69, 10.24, 4.14], [8.94, 1.44, 2.35], [1.51, 2.85, 8.28], [3.64, 5.66, 9.4], [7.4, 3.45, 0.51], [5.51, 0.36, 2.98], [7.91, 9.93, 3.52], [0.59, 10.05, 1.78], [8.58, 1.66, 9.0], [8.49, 9.13, 8.72], [9.65, 4.66, 1.63], [6.5, 8.89, 0.83]], "Sn": [[10.51, 4.01, 5.49], [5.55, 4.33, 1.27], [3.16, 3.61, 9.27], [8.4, 5.28, 0.11]], "Zn": [[1.96, 9.34, 0.24], [7.35, 8.09, 10.12], [6.28, 10.46, 4.6], [2.02, 3.56, 2.01], [10.68, 5.87, 2.73], [2.35, 7.86, 8.47], [3.97, 9.9, 2.71], [10.54, 10.08, 6.5]]}}, "density": {"method": "The volume that VASP's r²SCAN+rVV10 gave after the learned potential's quench.", "known_error": "It was 4% from the measured density (root mean square) in 45 oxide glasses and dense films.", "g_per_cm3": 6.57}, "thermal_conductivity": {"method": "Calculated by the harmonic theory of Allen and Feldman, in r²SCAN+rVV10 without spin, by our plane-wave PAW DFT code. That relaxed the cell's atoms again at its volume, to 0.003 eV/Å, and found its force constants by perturbation theory, at 500 eV and Γ. They were interpolated to 4×4×4 wavevectors, with the long-ranged forces of the Born charges. A mode's diffusivity sums its couplings to the others by the heat flux, and we gave that sum's delta function a Gaussian's standard deviation of 1 meV, which is four spacings of the lower half of the modes. The modes have Bose–Einstein statistics, and the structure is frozen at every temperature. Anharmonicity, the long free paths of sound waves, any electrons' heat and a film's interfaces are left out.", "known_error": "It usually reads low, and it failed its check on films. For about 55 bulk oxide glasses at room temperature, it gave a median 0.8 of the measured value, and 0.65 to 1.1 for eight in ten. About a quarter of those were measured as diffusivities, which we multiplied by our own heat capacities. For 19 oxide and nitride films the median was 0.8 too, but that range was 0.5 to 1.6, and it predicted the changes between one laboratory's films no better than assuming none. In–Zn and In–Ga–Zn oxides read 0.45 to 0.75, and no oxide of Hf or Zr could be checked. Other temperatures are nearly unchecked, and the cold values can be much lower still, as Si₃N₄'s was at 100 K.", "cautions": ["Some of these results are doubtful; see the notes after them."], "at_300_k_w_per_m_k": 0.752, "along_x_y_and_z_at_300_k_w_per_m_k": [0.729, 0.747, 0.779], "by_temperature_w_per_m_k": {"100 K": 0.432, "150 K": 0.561, "200 K": 0.65, "250 K": 0.71, "300 K": 0.752, "400 K": 0.801, "500 K": 0.828, "600 K": 0.843}, "notes_on_the_results": {"cautions": ["In this cell, the Bragg reflections are near or over our limit for a glass, so there may be some crystalline order."]}}, "dielectric_response": {"method": "Perturbation theory in r²SCAN+rVV10 by our DFT code, on a shifted 2×2×2 mesh, with the ions' part from the harmonic modes at Γ. One soft mode can dominate that part in a cell.", "known_error": "These weren't themselves checked against measurements. In 356 oxide cells both constants were a median 2% above those of a method in VASP, whose static constant erred by about 25% against measured oxides. That one was 1.6 to 1.8 times too high for five of nine films with much La or Zr, and only 0.4 to 0.6 of the four highest measured constants, those of Nb₂O₅, SrTa₂O₆, LaLuO₃ and a bismuth borate.", "electronic_dielectric_constant": 4.43, "static_dielectric_constant": 16.3, "mean_born_charges_e": {"In": 3.22, "O": -2.12, "Sn": 3.97, "Zn": 2.14}}, "notes_on_the_results": {"remarks": ["3 of the 6 melts showed Bragg peaks at first, and ended amorphous only when cooled again, faster."]}, "run_times": ["r²SCAN+rVV10 relaxation, perturbation theory with a field and Allen–Feldman sums in our DFT code (98 atoms): 795 s on 16 vCPUs (AMD EPYC)."]}